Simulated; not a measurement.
{"formula": "Pb2NbO2(SeO3)2Cl", "space_group": "P2_1", "property": "the band gap in LAK, TASK, mTASK or HLE17, semilocal stand-ins for a hybrid", "method": {"name": "a meta-GGA made for gaps, starting from the crystal as relaxed in r²SCAN", "program": "VASP 6.6.1", "settings": {"functional": "HLE17"}, "run_in": "HLE17", "in_general": "Each meta-GGA is self-consistent on the ground state's structure and magnetic order, without spin–orbit coupling. Against measured gaps, our mean signed errors for s–p semiconductors and for insulators over 4.5 eV were: TASK +0.1 and −0.5 eV, mTASK +0.4 and +0.5, LAK −0.2 and −2.4, HLE17 −0.3 and −1.7, and r²SCAN −0.6 and −2.5. All were low for oxides with empty d shells, and TASK averaged −0.7 in oxides and fluorides. VASP gives the levels, and our own scripts find the band edges. Any check in GPAW calls Libxc through a wrapper of our own for LAK and HLE17, and makes some of its PAW files afresh.", "caveats": ["HLE17's authors scaled its exchange and correlation empirically, partly to match semiconductors' measured band gaps, and this crystal may have been among those used."]}, "structure": {"cell": {"a": 8.656, "b": 5.429, "c": 10.803, "beta": 112.31}, "sites": [["Pb", "2a", 0.1837, 0, 0.202], ["Pb", "2a", 0.3122, 0.4523, 0.5213], ["Nb", "2a", 0.342, 0.4465, 0.9302], ["Se", "2a", 0.1142, 0.9479, 0.7932], ["Se", "2a", 0.483, 0.4443, 0.2715], ["Cl", "2a", 0.1421, 0.9306, 0.4523], ["O", "2a", 0.0918, 0.3998, 0.2654], ["O", "2a", 0.1262, 0.2184, 0.8807], ["O", "2a", 0.1759, 0.7344, 0.923], ["O", "2a", 0.3185, 0.3815, 0.1267], ["O", "2a", 0.3289, 0.505, 0.7648], ["O", "2a", 0.421, 0.6967, 0.3339], ["O", "2a", 0.4383, 0.2198, 0.3672], ["O", "2a", 0.4695, 0.1415, 0.9637]], "relaxed_in": "r²SCAN", "starting_structure": "a measured one from the Crystallography Open Database"}, "values": {"band_gap_in_HLE17_in_eV": 2.52, "excess_of_the_least_direct_gap_over_the_band_gap_in_HLE17_in_eV": 0.09}, "notes_on_the_results": {"notes": ["Band gap in HLE17, by VASP, on the structure that r²SCAN gave: 2.52 eV, indirect, from a point near k = (0.13, 0.42, −0.45) to Γ. The least direct gap is 2.61 eV, at the zone-boundary point k = (0, 0, 0.5). Here k is in the reciprocal axes of the conventional cell.", "Band gap in r²SCAN itself, by our DFT code in the ground state: 2.77 eV, indirect, from a point near k = (0, 0.38, 0.5) to Γ."]}, "run_times": {"this_calculation": ["VASP, HLE17 ground state and band-edge search (28 atoms, 24 k-points): 28 min on 16 vCPUs (AMD EPYC)."]}}